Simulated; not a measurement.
{"formula": "Cu2TiS3", "space_group": "Cmc2_1", "property": "electric field gradients and quadrupole couplings", "method": {"name": "r²SCAN", "program": "dft", "known_error": "In our tests on 74 crystals, 83 quadrupole couplings of various elements lay typically 10% from the measured ones, and within 25% four times in five, though small ones can be far off."}, "notes": ["The gradients are for atoms at rest. Vzz is the tensor's principal value of largest size. A coupling is the size of eQVzz/h, for the isotope's tabulated quadrupole moment Q (Stone, IAEA, INDC(NDS)-0833, 2021). A site's number counts its element's sites in the structure's order.", "The remaining notes are on the crystal's structure and ground state.", "r²SCAN puts Cu's and Ag's filled d levels too high, so such a compound's gap is typically 0.6 to 1.1 eV too narrow, and can close."], "caution": "Some of these results are doubtful; see the notes after them.", "structure": {"cell": {"a": 10.96, "b": 6.468, "c": 6.284}, "sites": [["Cu", "8b", 0.1684, 0.1668, 0], ["Ti", "4a", 0, 0.3378, 0.4685], ["S", "4a", 0, 0.3209, 0.8414], ["S", "8b", 0.1665, 0.1626, 0.3608]], "relaxed_in": "r²SCAN", "starting_structure": "a calculated one from the Alexandria database"}, "values": {"sites": {"Cu": {"Vzz_1e21_V_per_m2": 2.53, "asymmetry": 0.63, "Vzz_axis": "at 80° to its shortest bond (to S)", "isotope": "63Cu", "quadrupole_coupling_size_MHz": 13.5, "highest_NQR_line_MHz": 7.17}, "Ti": {"Vzz_1e21_V_per_m2": 1.87, "asymmetry": 0.94, "isotope": "49Ti", "quadrupole_coupling_size_MHz": 11.2, "highest_NQR_line_MHz": 2.17}, "S1": {"Vzz_1e21_V_per_m2": -1.57, "asymmetry": 0.66, "isotope": "33S", "quadrupole_coupling_size_MHz": 2.63, "highest_NQR_line_MHz": 1.4}, "S2": {"Vzz_1e21_V_per_m2": -2.91, "asymmetry": 0.49, "isotope": "33S", "quadrupole_coupling_size_MHz": 4.88, "highest_NQR_line_MHz": 2.53}}}, "ground_state": {"method": "r²SCAN", "program": "dft", "energy_above_hull_meV_per_atom": 48, "magnetic_order": "none"}, "notes_on_the_results": {"notes": ["By Löwdin's projections, Cu's d orbitals hold 9.74 electrons, and dxy + dx²−y² − (dxz + dyz)/2 − dz² is 0.00, with z along the axis of Vzz. These counts move charge from anions to cations, so they compare only between sites with like neighbours, and to about 0.03 electron. A positive imbalance makes Vzz more positive, but uneven p orbitals, which aren't counted, often outweigh it.", "Where the asymmetry is near 1, Vzz's sign and axis say little.", "The remaining notes are on the crystal's structure and ground state.", "Another structure of this formula, one built by analogy with a form of Cu₂TiTe₃, in space group C2/m, lies 28 meV per atom below the crystal."]}, "run_times": {"this_property": ["r²SCAN single point with electric field gradients (12 atoms, 180 k-points): 24 s on 4 vCPUs (AMD EPYC).", "r²SCAN single point (12 atoms, 180 k-points): 30 s on 4 vCPUs (AMD EPYC).", "Together these used 3.6 vCPU-minutes."]}}